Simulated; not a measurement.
{"formula": "LaPt4In", "space_group": "F-43m", "property": "shifts of the vibrations at Γ with pressure", "method": {"name": "harmonic modes at Γ, from force constants by perturbation theory in r²SCAN, in cells with 2% less and more volume, with the shape and atoms relaxed", "program": "The DFT code, with our own scripts for the modes and their slopes", "known_error": "In our only test on a metal, Sb, the slope was nearly twice the measured one, while in 14 insulators without moments, half of 62 measured slopes, all under 10 cm⁻¹ per GPa, were met within 0.4."}, "notes": ["A Grüneisen parameter is −d ln ν/d ln V, and a slope is that times the frequency over the bulk modulus, both at zero pressure and 0 K.", "Under 50 cm⁻¹ neither a Grüneisen parameter nor a slope counts as a value, since a small error in the forces can change them much.", "In our tests, two codes' Grüneisen parameters differed by up to 0.15 for lines above 170 cm⁻¹, and mostly by up to 0.4 for those from 90 to 150, and none under 90 was compared. For a line near 90 cm⁻¹ that pressure softens fast, they were −5.9 and −4.4.", "In our tests on 20 non-magnetic metals in r²SCAN, 1.5 times the k-points along each axis changed the highest line's Grüneisen parameter by 3% or less in 18, and by 10 and 14% in the other two.", "The k-points can move a metal's low modes far: in our tests a denser mesh raised one by half in one metal, and made a large imaginary one real in another.", "The values leave out spin–orbit coupling."], "caution": "Some of these results are doubtful; see the notes after them.", "structure": {"cell": {"a": 7.698}, "sites": [["La", "4a", 0, 0, 0], ["Pt", "16e", 0.6242, 0.6242, 0.6242], ["In", "4c", 0.25, 0.25, 0.25]], "relaxed_in": "r²SCAN", "starting_structure": "a calculated one from the Materials Project"}, "values": {"highest_mode_slope_cm-1_per_GPa": 3.3, "highest_mode_gruneisen_parameter": 2.52, "least_gruneisen_parameter_of_modes_from_50_cm-1": 2.1, "modes": [{"frequency_cm-1": 11, "symmetry": "T1", "allowed_in": "neither Raman nor infrared", "gruneisen_parameter": null, "slope_cm-1_per_GPa": null, "kinetic_energy_and_motion": "Pt 100%"}, {"frequency_cm-1": 56, "symmetry": "T2", "allowed_in": "Raman and infrared", "gruneisen_parameter": 6.2, "slope_cm-1_per_GPa": 2.1, "kinetic_energy_and_motion": "In 66%, Pt 22%"}, {"frequency_cm-1": 127, "symmetry": "E", "allowed_in": "Raman", "gruneisen_parameter": 2.4, "slope_cm-1_per_GPa": 1.9, "kinetic_energy_and_motion": "Pt 100%"}, {"frequency_cm-1": 129, "symmetry": "T2", "allowed_in": "Raman and infrared", "gruneisen_parameter": 2.1, "slope_cm-1_per_GPa": 1.7, "kinetic_energy_and_motion": "La 73%, In 23%"}, {"frequency_cm-1": 163, "symmetry": "T2", "allowed_in": "Raman and infrared", "gruneisen_parameter": 2.6, "slope_cm-1_per_GPa": 2.5, "kinetic_energy_and_motion": "Pt 98%"}, {"frequency_cm-1": 218, "symmetry": "A1", "allowed_in": "Raman", "gruneisen_parameter": 2.52, "slope_cm-1_per_GPa": 3.3, "kinetic_energy_and_motion": "Pt 100%"}], "bulk_modulus_GPa": 164}, "ground_state": {"method": "r²SCAN", "program": "dft", "energy_above_hull_meV_per_atom": 0, "magnetic_order": "none"}, "notes_on_the_results": {"notes": ["The line at 11 cm⁻¹ would turn imaginary within the range of volume, so its slope holds only close to the relaxed crystal.", "If it's really a metal, free electrons largely hide the infrared lines.", "The lowest frequency is too near zero to tell whether the crystal would distort, since for such a vibration a real one under 20 cm⁻¹ can't be told from an imaginary one.", "Its harmonic spectrum, by frozen waves, has a mode of 11i cm⁻¹ at X, so the crystal may distort at 0 K, and all of this is for the undistorted structure."]}, "run_times": {"this_property": ["r²SCAN relaxation in a fixed cell, 3 runs (6 atoms, 9×9×9 k-mesh, 2 steps): 19 to 22 s each on 4 vCPUs (Intel Xeon), summing to 61 s.", "r²SCAN DFPT Γ-point phonons with their ground state, 3 runs (6 atoms, 9×9×9 k-mesh): 1.9 to 2.8 min each on 16 vCPUs (AMD EPYC), summing to 7.1 min.", "Together these used 2.0 vCPU-hours."]}}